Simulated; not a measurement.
{"formula": "ZrSnS3", "space_group": "Pnma", "property": "relaxed structure and ground state", "method": {"name": "PBE0", "program": "dft", "in_general": "The crystal is relaxed with density functional theory in a plane-wave PAW code, using PBE0, a hybrid functional with a quarter of exact exchange, with spin. DFT starts from a learned potential's guess (PET-MAD or PET-OMat) where that lies near the starting structure, and from the starting structure too where the guess goes far. A few collinear magnetic orders are tried wherever a moment survives, and the relaxation keeps the starting symmetry unless such an order lowers it. All this is at 0 K, for perfectly ordered crystals, without zero-point energy, spin–orbit coupling, a Hubbard U or long-range dispersion forces. Here r²SCAN relaxes each crystal first and searches its magnetic orders. PBE0 then relaxes it again on a coarser k-mesh, and its energy is corrected to the usual mesh by the change that r²SCAN shows between the two. In HSE06, where we tested it, that leaves an error of about 2 meV per atom in an insulator, and up to 20 in a metal. Where both functionals give a crystal no moments and a gap of over 0.15 eV, and r²SCAN shows that the coarser mesh displaces its structure, that is corrected in the same way.", "caveats": ["Here k is in the reciprocal axes of the conventional cell. PBE0 is meant for wide gaps. In our tests, those that it put under 5 eV were 0.5 eV too wide on average, though ZnO's and AgCl's were a little too narrow."]}, "values": {"volume_Å3_per_atom": 25.28, "density_g_per_cm3": 4.02, "formation_energy_eV_per_atom": -1.25, "band_gap_eV": 2.39, "least_direct_gap_eV": 2.39, "magnetic_order": "none"}, "structure": {"cell": {"a": 9.491, "b": 3.729, "c": 14.284}, "sites": [["Zr", "4c", 0.156, 0.25, 0.0499], ["Sn", "4c", 0.0587, 0.25, 0.6665], ["S", "4c", 0.0145, 0.25, 0.8957], ["S", "4c", 0.1781, 0.25, 0.4966], ["S", "4c", 0.2642, 0.25, 0.2121]], "relaxed_in": "PBE0", "starting_structure": "a measured one from the Crystallography Open Database", "before_relaxation": {"space_group": "Pnma", "cell": {"a": 9.188, "b": 3.717, "c": 13.839}, "sites": [["Zr", "4c", 0.1638, 0.25, 0.0495], ["Sn", "4c", 0.0367, 0.25, 0.6715], ["S", "4c", 0.0123, 0.25, 0.8924], ["S", "4c", 0.1682, 0.25, 0.4918], ["S", "4c", 0.2742, 0.25, 0.2166]]}}, "measured": ["Measured at 295 K: a = 9.188 Å, b = 3.717 Å and c = 13.839 Å (Meetsma et al., Acta Crystallographica C, 1993; COD 2001131). The relaxed volume is 7.0% larger. In the measured cell, the relaxed fractional coordinates put every atom within 0.22 Å of its measured place."], "notes_on_the_results": {"notes": ["Relaxed ZrSnS₃: space group Pnma, 20 atoms in the primitive cell, 25.28 Å³ per atom, 4.02 g/cm³", "Neighbours: Zr has 6 S at 2.53 to 2.59 Å [ZrS₆ octahedron, angles 86 to 94°]. Sn has 4 S (2 at 2.59, 1 at 2.68 and 1 at 3.30 Å) [SnS₃ trigonal pyramid; 2 more S at 3.74 Å]. S1 has 3 Zr (1 at 2.58 and 2 at 2.59 Å) and 1 Sn at 3.30 Å. S2 has 2 Zr at 2.56 Å and 1 Sn at 2.68 Å. S3 has 1 Zr at 2.53 Å and 2 Sn at 2.59 Å. The shortest Zr–Sn distance is 3.69 Å, Zr–Zr 3.73 Å and Sn–Sn 3.73 Å.", "The strongest bonds, judged by their lengths, form chains, and the shortest contact between those is Sn–S at 3.30 Å.", "DFT ends in this structure both from the starting structure and from a learned potential's guess. Those two relaxations were in r²SCAN, from whose result PBE0 went on.", "Formation energy: −1.250 eV per atom, from hcp Zr (space group P6_3/mmc), grey Sn (space group Fd-3m) and orthorhombic S₈ (space group Fddd).", "Magnetism: no moments.", "r²SCAN had relaxed the crystal to 24.98 Å³ per atom.", "Band gap (PBE0): 2.39 eV, direct, at a point near k = (0.22, 0, 0). On this structure r²SCAN's gap is 1.30 eV, and direct. Here k is in the reciprocal axes of the conventional cell. PBE0 is meant for wide gaps. In our tests, those that it put under 5 eV were 0.5 eV too wide on average, though ZnO's and AgCl's were a little too narrow."]}, "run_times": {"this_calculation": ["r²SCAN single point, 3 runs (20 atoms): from 9 s (12 k-points) to 25 s (20 k-points, spin-polarised) on 4 vCPUs (AMD EPYC), summing to 57 s.", "r²SCAN single point (20 atoms, 96 k-points): 8 s on 16 vCPUs (AMD EPYC).", "r²SCAN relaxation, 2 runs (20 atoms): 10 s (20 k-points, 8 steps) and 10 s (72 k-points, 2 steps) on 16 vCPUs (AMD EPYC).", "r²SCAN relaxation, 2 runs (20 atoms, 16 k-points): 22 s (5 steps) and 32 s (6 steps) on 4 vCPUs (AMD EPYC).", "PBE0 relaxation (20 atoms, 12 k-points, 7 steps): 68 s on 16 vCPUs (AMD EPYC).", "r²SCAN single point with band energies (20 atoms, 20 k-points, bands at 43 k-points): 7 s on 16 vCPUs (AMD EPYC).", "r²SCAN single point with band energies, 2 runs (20 atoms, 20 k-points): 12 s (bands at 7 k-points) and 14 s (bands at 15 k-points) on 4 vCPUs (AMD EPYC).", "PBE0 single point with band energies (20 atoms, 32 k-points, bands at 3 k-points): 44 s on 32 vCPUs (AMD EPYC).", "Together these used 60 vCPU-minutes."]}}